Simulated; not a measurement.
{"what": "Modifying a surface, as before an etch: added S, on bare TiN(100)", "coverage": "12 S atoms in the cell, which is 16.8 per nm², or 3/2 for each (1×1) cell of the unreconstructed face", "series": "The coverage changes, through 1, 2, 4, 6, 8 and 12 in the cell.", "method": "Plane-wave PAW DFT in our DFT code, with a smooth cutoff centred on 570 eV, a shifted 4×4 mesh, a dipole correction, and Gaussian smearing of 0.2 eV, extrapolated to zero. Slabs and gases were relaxed in r²SCAN+rVV10. RPBE and rev-vdW-DF2 are single points on the r²SCAN+rVV10 structures and lattice, and of those only rev-vdW-DF2 has dispersion. The cell keeps the untreated lattice, so a modified layer can be strained. Energies have no zero-point, thermal or spin–orbit terms, and none is a barrier. Each slab's energy had a search for lower electronic states, spin-polarised ones included. Each gas is the lowest of a few shapes, in each functional's own lowest spin, which needn't be the measured ground state.", "starting_surface": "Ti₃₂N₃₂, over 71.4 Å². The slab was cut from the bulk crystal, with 4 atomic layers. The lowest 2 are held at the bulk's places.", "search": "Basin hopping with short anneals, on the learned potentials PET-MAD-XS and PET-MAD-S (1.6), which have no spin, tried 14,004 structures, with the added atoms on the surface, in its bonds and beneath it. From the lowest, 200 more were tried on another learned potential. The lowest structures on like materials and with other added elements were also tried here, first on a learned potential. The surface's own atoms could move, but none was added or lost. A structure didn't count if a molecule had come off, if two like added atoms had bonded, if one lay among the held atoms, or if it stood over 6 Å above the starting top. DFT calculated 18 of them and relaxed 1, with PET-MAD-S choosing the optimiser's steps. DFT ranked them without spin, apart from the few that had a search for lower states, and then tried 15 of the others again with spin. The lowest in this cell needn't be the real surface's form, nor one that it can reach.", "known_errors": "This surface's values haven't been checked against measurements. On elemental metals, r²SCAN+rVV10 overbound 14 measured adatoms by a mean 12% of their bonds (0.41 eV), and RPBE erred by 5%. Against nine measured enthalpies of reactions among main-group gases, the bare electronic energies were off by a mean 2% (0.16 eV) in r²SCAN+rVV10, 8% in RPBE, 5% in rev-vdW-DF2 and 2% in HSE06. Against four of tungsten's fluorides, which also lack spin–orbit coupling, r²SCAN+rVV10 overbound by a mean 7% (0.9 eV). Removal energies haven't been checked against measurements, and aren't etch rates. They can jump by several eV between coverages, with how well the hole heals. Of about 1,600 whose remaining atoms another calculation also reached, a fifth were over 10% lower with the rest in its lowest known form. RPBE's removal energies can be far below the others'. In one test each on Si, TiN and HfO₂, relaxing the slabs in RPBE at its own volume raised them by 1, 5 and 19% (up to 0.65 eV), which closed under a fifth of that difference. A second search, twice as hard and from another seed, ended over 0.05 eV a cell above or below the first in 3 of 78 plain overlayers, and in 33 of 76 rebuilt layers. Those 33 differed by a median 3% of the mean reaction energy (0.04 eV), and four by over 10%. On the same structures and one k-point, VASP differed from our DFT code by a mean 0.7% in both 173 reaction energies (0.01 eV) and 100 removal energies (0.03 eV). Lower structures can still have been missed. A rebuilt layer's shift of levels depends on the structure that its search ended in, which all the methods share. In 76 such layers a second search moved it by a mean 22% (0.24 eV) in r²SCAN+rVV10, and by up to 2 eV, with a change of sign. It moved 78 plain overlayers' shifts by a mean 4%, and seven of those by 0.05 to 0.5 eV. We relaxed six structures on this face again in r²SCAN+rVV10, on a slab with two more free layers. That raised their mean reaction energies by 1 to 5% (0.05 to 0.13 eV), and moved their changes of the work function by at most 4%.", "doubts": ["Some of these results are doubtful; see the notes after them."], "lowest_structure_in_r²SCAN+rVV10": "Back bonds broken in the cell: 24. Added atoms that lie beneath a neighbour: 4. Atoms other than H, N, O, S and halogens that lie over 1.2 Å from the starting places that they best match: 8 Ti (up to 3.2 Å; 4 lifted by over 1.5 Å, and at most 2.8). With so many moved, another matching of the atoms could give far fewer broken and new bonds.", "reaction_energies_eV (negative is downhill)": [{"reaction": "1/2 S₂(g) → S(surface)", "mean_from_the_starting_surface": {"r²SCAN+rVV10": -0.94, "RPBE": -0.39, "rev-vdW-DF2": -0.79}, "methods_on_its_sign": "they agree", "mean_from_8_to_12_in_the_cell": {"r²SCAN+rVV10": -0.33, "RPBE": 0.16, "rev-vdW-DF2": -0.25}}, {"reaction": "S(g) → S(surface)", "mean_from_the_starting_surface": {"r²SCAN+rVV10": -3.37, "RPBE": -2.73, "rev-vdW-DF2": -3.26}, "methods_on_its_sign": "they agree"}, {"reaction": "H₂S(g) → S(surface) + H₂(g)", "mean_from_the_starting_surface": {"r²SCAN+rVV10": -0.12, "RPBE": 0.38, "rev-vdW-DF2": -0.03}, "methods_on_its_sign": "they disagree"}], "taking_off_an_atom": {"about": "The energy to take one atom of the surface into the gas, alone or with ligands from within 5 Å. PET-MAD-S ranked up to 12 unlike atoms that have enough within that reach, mostly with only their own and the nearest others, and DFT relaxed what the easiest of those left behind. That had no further search, so each value is an upper bound on its reaction's energy in this cell. A lone atom was taken from a modified site. Bonds and moves are net changes, since a like atom can drop into the hole. Only these products were tried.", "from_this_surface": [{"leaves_as": "Ti(g)", "its_unpaired_electrons_in_r²SCAN+rVV10": 4, "energy_eV": {"r²SCAN+rVV10": 10.71, "RPBE": 9.84, "rev-vdW-DF2": 10.9}, "methods_on_the_sign": "they agree", "bonds_cut": {"Ti–N": 2, "Ti–S": 3}, "atoms_tried": 2, "largest_move_of_the_rest_Å": 0.72}], "from_the_starting_surface": [{"leaves_as": "Ti(g)", "its_unpaired_electrons_in_r²SCAN+rVV10": 4, "energy_eV": {"r²SCAN+rVV10": 8.52, "RPBE": 8.07, "rev-vdW-DF2": 9.17}, "methods_on_the_sign": "they agree", "bonds_cut": {"Ti–N": 5}, "atoms_tried": 1, "largest_move_of_the_rest_Å": 0.13}]}, "the_modified_layer": {"about": "All in r²SCAN+rVV10, as means over each group. For the surface's own atoms, two numbers are the values before and after the modification. Bonds are judged by distance. A back bond joins two of the starting surface's atoms, other than H and terminal groups, and counts as broken once it's 25% longer or another atom has gone into it. ICOHP (more negative for a stronger covalent bond, and not a bond energy) and the bond order ICOBI come from our DFT code's own, still provisional projection, and compare only between bonds of the same elements. Bader's charges are left out where their basins are in doubt. Löwdin's depend on the projection, and show only trends.", "added_atoms": [{"atoms": "4 S, bonded to 4 Ti", "height_over_those_Å": 0.87, "Bader_charge_e": -1.03, "Löwdin_charge_e": -0.47, "S–Ti": {"length_Å": 2.532, "range_Å": [2.32, 2.74], "ICOHP_eV": -2.53, "ICOBI": 0.48}}, {"atoms": "4 S, bonded to 4 Ti, with at least one of those over 0.6 Å above it", "height_over_those_Å": 0.15, "Bader_charge_e": -0.94, "Löwdin_charge_e": -0.34, "S–Ti": {"length_Å": 2.486, "range_Å": [2.42, 2.54], "ICOHP_eV": -2.63, "ICOBI": 0.51}}, {"atoms": "4 S, bonded to 1 N", "height_over_those_Å": 1.72, "Bader_charge_e": -0.06, "Löwdin_charge_e": 0.09, "S–N": {"length_Å": 1.723, "ICOHP_eV": -7.89, "ICOBI": 0.95}}], "lowest_and_highest_added_atom_over_the_starting_top_Å": [0.18, 4.15], "mean_distance_to_the_nearest_like_added_atom_Å": {"S": 3.15}, "the_surface's_atoms": [{"atoms": "4 lifted N, bonded to 1 S of the added atoms", "rise_Å": 2.43, "Bader_charge_e": [-1.78, -1.35], "change_of_Löwdin_charge_e": 0.24, "back_bonds_an_atom": {"before": 5.0, "kept": 3.0, "broken": 2.0}, "kept_back_bonds": {"to": "Ti", "length_Å": [2.118, 2.013], "ICOHP_eV": [-3.39, -3.82], "ICOBI": [0.551, 0.594]}}, {"atoms": "4 Ti, bonded to 2 S of the added atoms", "rise_Å": 0.39, "Bader_charge_e": [1.78, 1.94], "change_of_Löwdin_charge_e": 0.17, "back_bonds_an_atom": {"before": 6.0, "kept": 5.0, "broken": 1.0}, "kept_back_bonds": {"to": "N", "length_Å": [2.11, 2.231], "ICOHP_eV": [-3.11, -2.73], "ICOBI": [0.426, 0.446]}}, {"atoms": "4 Ti, bonded to 3 S of the added atoms", "rise_Å": 1.13, "Bader_charge_e": [1.84, 2.02], "change_of_Löwdin_charge_e": 0.13, "back_bonds_an_atom": {"before": 5.0, "kept": 3.0, "broken": 2.0}, "kept_back_bonds": {"to": "N", "length_Å": [2.118, 1.961], "ICOHP_eV": [-3.39, -4.87], "ICOBI": [0.551, 0.793]}}, {"atoms": "4 lifted Ti, bonded to 3 S of the added atoms", "rise_Å": 2.84, "Bader_charge_e": [1.84, 1.85], "change_of_Löwdin_charge_e": -0.1, "back_bonds_an_atom": {"before": 5.0, "kept": 2.0, "broken": 3.0}, "kept_back_bonds": {"to": "N", "length_Å": [2.118, 1.976], "ICOHP_eV": [-3.39, -4.06], "ICOBI": [0.551, 0.655]}}], "broken_back_bonds_in_the_cell": 24}, "levels_eV": {"work_function_before_and_after": {"r²SCAN+rVV10": [2.8, 4.91], "RPBE": [2.63, 4.72], "rev-vdW-DF2": [3.19, 4.99]}, "its_change": {"r²SCAN+rVV10": 2.11, "RPBE": 2.09, "rev-vdW-DF2": 1.81}}, "other_structures": {"others_that_r²SCAN+rVV10_relaxed_to_within_0.01_to_0.2_eV_a_cell": 0}, "structure": {"about": "Relaxed in r²SCAN+rVV10, in Cartesian Å, and without its 32 deepest atoms.", "cell": [[8.449, 0.0, 0.0], [0.0, 8.449, 0.0], [0.0, 0.0, 26.0]], "added": ["S 3.06 1.64 12.53", "S 6.81 1.16 12.53", "S 7.29 5.86 12.53", "S 2.58 5.39 12.53", "S 1.09 7.99 11.08", "S 5.31 3.77 11.08", "S 0.46 3.14 11.08", "S 4.68 7.36 11.08", "S 2.91 3.18 8.56", "S 5.27 1.31 8.56", "S 7.14 7.40 8.56", "S 1.05 5.53 8.56"], "others": ["Ti 3.01 3.53 11.07", "Ti 4.92 1.22 11.07", "Ti 0.69 5.44 11.07", "Ti 7.23 7.76 11.07", "N 2.99 1.57 10.81", "N 2.65 5.46 10.81", "N 7.21 5.80 10.81", "N 6.88 1.23 10.81", "Ti 7.16 2.71 9.36", "Ti 1.52 1.29 9.36", "Ti 2.94 6.93 9.36", "Ti 5.74 5.51 9.36", "N 2.28 8.43 8.30", "N 4.24 6.17 8.30", "N 0.02 1.95 8.30", "N 6.50 4.21 8.30", "Ti 6.25 0.07 6.61", "Ti 2.03 4.30 6.61", "Ti 4.15 2.20 6.61", "Ti 8.37 6.42 6.61", "Ti 2.16 8.42 6.38", "Ti 6.38 4.20 6.38", "Ti 0.03 2.07 6.38", "Ti 4.25 6.29 6.38", "N 4.22 4.21 6.16", "N 0.01 4.23 6.16", "N 8.45 8.44 6.16", "N 4.23 0.00 6.16", "N 2.12 6.35 6.14", "N 2.10 2.11 6.14", "N 6.34 2.13 6.14", "N 6.32 6.33 6.14"]}, "notes_on_the_results": {"doubts": ["In r²SCAN+rVV10 the work function of the slab's held back has moved by -0.22 eV (9%), so the slab is thin for this layer."]}, "run_times": ["r²SCAN+rVV10 relaxation of the starting surface in our DFT code, with other functionals' single points (64 atoms): 906 s on 16 vCPUs (AMD EPYC).", "r²SCAN+rVV10 relaxations of a gas in our DFT code, with other functionals' single points, 5 runs (1 to 3 atoms): 29 to 671 s each on 8 vCPUs (AMD EPYC).", "relaxations with the treatment undone, on the learned potential PET-MAD-S (1.6): 23 s on 32 vCPUs (AMD EPYC).", "r²SCAN+rVV10 relaxations of the surfaces that products leave behind, in our DFT code, with other functionals' single points, 2 runs (63 to 75 atoms): 399 to 841 s each on 32 vCPUs (AMD EPYC).", "basin hopping on the learned potentials PET-MAD-XS and PET-MAD-S (1.6), 2 runs (76 atoms): 1,331 to 1,549 s each on 16 vCPUs (AMD EPYC, Intel Xeon).", "random changes to structures, with no calculation: 9 s on 4 vCPUs (Intel Xeon).", "relaxations with a learned potential, and not DFT, 5 runs (76 atoms): 1 to 19 s each on one shared H100.", "r²SCAN+rVV10 relaxations of a coverage's candidates in our DFT code, with other functionals' single points, 2 runs (76 atoms): 1,062 to 3,059 s each on 32 vCPUs (AMD EPYC, AMD EPYC 9755)."]}